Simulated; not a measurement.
{"formula": "ScNi2Cu3", "space_group": "P6/mmm", "property": "Bader charges", "method": {"name": "r²SCAN, with Bader's analysis of the density", "program": "our DFT code", "known_error": "In our tests on over 100 crystals, our DFT code's and VASP's mean charges of an element differed by 0.01 e in the median, and by about 0.3 e at most, in perchlorates, where our DFT code's match a calculation with all the electrons."}, "notes": ["A Bader charge is not an oxidation state: in a salt it's usually smaller, and in an alloy it also counts how the atoms share the space.", "Our own script averages the atoms' charges, and gives any maximum of the density on a bond between two like atoms of a non-metal or metalloid to those atoms.", "Electrons between the atoms, as in an electride, count as an atom's unless the density has a maximum there."], "values": {"mean_charges_e": {"Sc": 1.65, "Ni": -0.45, "Cu": -0.25}, "mean_basin_volumes_Å3": {"Sc": 11.2, "Ni": 13.5, "Cu": 13.5}}, "structure": {"cell": {"a": 4.756, "c": 4.012}, "sites": [["Sc", "1a", 0, 0, 0], ["Ni", "2c", "1/3", "2/3", 0], ["Cu", "3g", 0.5, 0, 0.5]], "relaxed_in": "r²SCAN", "starting_structure": "a calculated one from the Alexandria database"}, "ground_state": {"method": "r²SCAN", "program": "our DFT code", "energy_above_hull_meV_per_atom": 49, "magnetic_order": "none"}, "run_times": {"this_property": ["Our DFT code, r²SCAN single point with Bader charges (6 atoms, 1,452 k-points): 21 s on 4 vCPUs (AMD EPYC)."]}}